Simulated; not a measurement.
{"formula": "La3CoSn3", "space_group": "C2/m", "property": "band gap", "method": {"name": "HSE06, without phonons or spin–orbit coupling", "program": "dft", "known_error": "In our tests HSE06 closed several narrow gaps, of up to 0.3 eV, and an optical one of 0.75 eV. A zero can also be false where the real crystal has a lower symmetry."}, "notes": ["The remaining notes are on the crystal's structure and ground state.", "r²SCAN puts the magnetic metals Cr, Fe and Co too low in energy beside many of their compounds, so one that has been made can seem unstable, most of all where that element is among its competing phases.", "r²SCAN can give a metal moments that are too large, or that the real one lacks, and can choose the wrong order."], "caution": "The crystal's structure or ground state is in some doubt; see the notes after the results.", "structure": {"cell": {"a": 11.865, "b": 4.702, "c": 15.475, "beta": 110.56}, "sites": [["La", "4i", 0.0372, 0, 0.3871], ["La", "4i", 0.0948, 0, 0.9174], ["La", "4i", 0.2486, 0, 0.228], ["Co", "4i", 0.2655, 0, 0.5902], ["Sn", "4i", 0.3525, 0, 0.4514], ["Sn", "4i", 0.3756, 0, 0.9254], ["Sn", "4i", 0.4509, 0, 0.7562]], "relaxed_in": "r²SCAN", "starting_structure": "a guess, made by putting other elements into a known structure and scaling its cell"}, "values": {"band_gap_eV": 0.0}, "ground_state": {"method": "r²SCAN", "program": "dft", "energy_above_hull_meV_per_atom": 84, "band_gap_eV": 0.0, "band_gap_with_spin_orbit_eV": 0.0, "magnetic_order": "antiferromagnetic"}, "notes_on_the_results": {"notes": ["The remaining notes are on the crystal's structure and ground state.", "A non-collinear magnetic order, of which none was calculated, is likely to be lower."]}, "run_times": {"this_property": ["HSE06 single point with band energies (14 atoms, 54 k-points, bands at 12 k-points, spin-polarised): 3.2 min on 32 vCPUs (Intel Xeon).", "HSE06 single point (14 atoms, 54 k-points, spin-polarised): 4.1 min on 32 vCPUs (Intel Xeon).", "Together these used 3.9 vCPU-hours."]}}